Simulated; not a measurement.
{"formula": "Na3CaCe2S6", "space_group": "C2/m", "property": "magnetic ground state among collinear orders", "method": {"name": "r²SCAN", "program": "dft", "known_error": "On compounds of Ce, Yb and the actinides in our tests, it told rightly whether a magnet has a net moment or is an antiferromagnet in 29 of 41, and gave moments to 30 of 43 that have no magnetic order. Its competing phases and elements may have used any of our builds. Put on one zero, their energies agreed within 0.13 meV per atom in nine of ten, but about one magnetic run in fifty ended in another state."}, "notes": ["The moments are spins alone, and a site's is that within a sphere whose radius is about 0.4 of its atom's shortest bond.", "r²SCAN leaves the 4f electron of trivalent Ce at the Fermi level, which can make an insulator a metal. A partly filled 4f shell has several states in r²SCAN, and a calculation can end in one that is up to 0.1 eV per atom above the lowest.", "r²SCAN can give a metal moments that are too large, or that the real one lacks, and can choose the wrong order.", "The moment on Ce is the spin alone, without the orbital moment, which opposes the spin and is usually larger."], "caution": "Some of these results are doubtful; see the notes after them.", "values": {"magnetic_order": "antiferromagnetic", "kind_of_order_is_decided_in_this_method": false, "net_moment_μB_per_formula_unit": 0.0, "site_moments_μB": {"Ce": [0.56, -0.56]}, "list_of_orders": [{"order": "the ground state's order (spins opposed in 1/3 of the Ce–Ce pairs at 4.09 Å and 1/4 at 6.99 Å)", "energy_meV_per_magnetic_atom": -66}, {"order": "spins opposed in 1/3 of the Ce–Ce pairs at 4.09 Å and 3/4 at 6.99 Å", "energy_meV_per_magnetic_atom": -66}, {"order": "spins opposed in 2/3 of the Ce–Ce pairs at 4.09 Å and 1/4 at 6.99 Å", "energy_meV_per_magnetic_atom": -65}, {"order": "spins opposed in 2/3 of the Ce–Ce pairs at 4.09 Å and half at 6.99 Å", "energy_meV_per_magnetic_atom": -65}, {"order": "spins opposed in all of the Ce–Ce pairs at 4.09 Å and half at 6.99 Å", "energy_meV_per_magnetic_atom": -63}, {"order": "parallel spins", "energy_meV_per_magnetic_atom": 0}]}, "structure": {"cell": {"a": 7.085, "b": 12.265, "c": 6.994, "beta": 109.76}, "sites": [["Na", "2a", 0, 0, 0], ["Na", "4g", 0, 0.3353, 0], ["Ca", "2d", 0, 0.5, 0.5], ["Ce", "4h", 0, 0.1671, 0.5], ["S", "4i", 0.237, 0, 0.7321], ["S", "8j", 0.2472, 0.3297, 0.7307]], "relaxed_in": "r²SCAN", "starting_structure": "a calculated one from the Alexandria database"}, "ground_state": {"method": "r²SCAN", "program": "dft", "energy_above_hull_meV_per_atom": 0}, "notes_on_the_results": {"notes": ["By their coarse meshes of k-points, the list's energies can be several meV off.", "The magnetic order is undecided, since the states that were compared may fill their orbitals differently. The values are for the one that ends lowest. Spins are opposed in 1/3 of the Ce–Ce pairs at 4.09 Å. The spins form (110) layers 2.0 to 3.9 Å apart, two up and two down.", "This is the lowest state found from 13 collinear starts. The list's distances and energies, per Ce, are from rougher runs with fewer k-points, on the structure relaxed from parallel spins. With the full k-points, and relaxed only where that promised a gain, this state lies 66 meV per Ce below parallel spins. Relaxing this order promised next to no gain, so its structure is the one to which the parallel start relaxed. The list leaves out further states, from −65 up.", "In our runs on such 4f spins, the parallel order and the best opposed one mostly lie within a few meV, so a difference this large probably comes from another filling of the 4f orbitals. So the order is in doubt.", "The ground state's Fermi level lies less than 0.1 eV above a gap of about 1.3 eV, with 2 electrons between them for every 24 atoms, and less than 0.1 eV below a gap of about 0.6 eV, with 2 holes between them for every 24 atoms."]}}